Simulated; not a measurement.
{"formula": "MgCoCm2O6", "space_group": "P2_1/c", "property": "orbital make-up of the electronic states", "method": {"name": "r²SCAN+U (U = 2.3 eV on Co), with Löwdin's projections of the states", "program": "our DFT code", "known_error": "In our tests on eleven compounds of Cr to Ni, VASP's U, which acts on other orbitals than our DFT code's, gave the d states 1 to 9 points more of the valence edge, in one made the lowest empty state another band's, and moved the d states' centre up by up to 0.4 eV and the anion's p down by up to 0.6 in the five where those were compared, while another choice of orbitals often changes a share by 10 to 60% of itself."}, "notes": ["Our DFT code projects the states on free atoms' orbitals, made orthogonal by Löwdin's method, and our own script averages over energy, so counts and shares are approximate.", "A shell's centre is the mean energy of the middle 80% of its filled states, over all its element's atoms, and its marks are the means around their 10% and 90% points. Its count includes its share of the bonds, so a formally empty shell has one too.", "What a shell has below the lowest energy that is counted, as in the 2s bands of N, O and F, is left out, so its count can be short.", "Energies are from the valence-band top, and states are counted down to −12 eV. A shell may have gaps between its marks, so its centre is a mean and needn't be a level. Weight in a distant band can pull a mark far out, and the centre too.", "The U lowers the filled states of the shell that it acts on and raises the empty ones, so these figures depend on its size.", "In reality the 5f states of Cm are much changed by spin–orbit coupling and by correlation, which are left out, so their figures are only a rough guide.", "The shares of the highest filled and the lowest empty state are means over any states that are degenerate with them. Those within 0.3 eV can differ, since a flatter band nearby can outweigh that state.", "The rest of the states lies in shells that aren't named, such as most elements' outer s, or in no orbital, as between the atoms. Most metals' empty p shells aren't projected on, so their neighbours' counts and shares take in part of that weight.", "The d shell of Cm is wide enough to take in part of the neighbours' states, so its weight in the filled states can be too high.", "The remaining notes are on the crystal's structure and ground state.", "Nearly all the compounds of Cm from which the hull is built are copies of like elements' compounds, so a missing competing phase is likelier than usual.", "In our tests on oxides, the gap in r²SCAN with a U missed measured ones by 0.5 eV on average, and was about as often too wide as too narrow.", "With spin–orbit coupling a gap in r²SCAN+U is usually too narrow, so it needn't be nearer the real one than the gap without.", "r²SCAN+U can choose the wrong magnetic order, or give one to a crystal that really has none."], "caution": "The crystal's structure or ground state is in some doubt; see the notes after the results.", "structure": {"cell": {"a": 5.371, "b": 5.479, "c": 9.315, "beta": 125.04}, "sites": [["Mg", "2a", 0, 0, 0], ["Co", "2d", 0.5, 0, 0.5], ["Cm", "4e", 0.2622, 0.049, 0.7499], ["O", "4e", 0.1782, 0.0204, 0.2607], ["O", "4e", 0.2644, 0.7008, 0.0429], ["O", "4e", 0.3458, 0.2211, 0.0451]], "relaxed_in": "r²SCAN+U (U = 2.3 eV on Co)", "starting_structure": "a guess, made by putting other elements into another crystal's structure, with its cell estimated from like compounds, by learned potentials and a fit to DFT's volumes"}, "values": {"filled_shells": {"Co 3d": {"electrons_per_atom": 6.9, "centre_eV": -4.0, "lower_mark_eV": -5.9, "upper_mark_eV": -1.2}, "Cm 6d": {"electrons_per_atom": 1.2, "centre_eV": -3.29, "lower_mark_eV": -5.4, "upper_mark_eV": -1.1}, "Cm 5f": {"electrons_per_atom": 7.1, "centre_eV": -0.87, "lower_mark_eV": -2.2, "upper_mark_eV": -0.3}, "O 2p": {"electrons_per_atom": 5.0, "centre_eV": -2.82, "lower_mark_eV": -5.2, "upper_mark_eV": -0.8}}, "shares_within_0.3_eV_of_the_valence_band_top_percent": {"Cm 5f": 59, "O 2p": 35, "Co 3d": 2, "Cm 6d": 2, "the rest": 2}, "shares_within_0.3_eV_of_the_conduction_band_bottom_percent": {"Co 3d": 76, "O 2p": 18, "Cm 6d": 2, "Cm 5f": 2, "the rest": 2}, "shares_of_the_highest_filled_state_percent": {"Cm 5f": 54, "O 2p": 41, "Co 3d": 2, "Cm 6d": 1, "the rest": 1}, "shares_of_the_lowest_empty_state_percent": {"Co 3d": 75, "O 2p": 17, "Cm 5f": 3, "Cm 6d": 2, "the rest": 4}}, "ground_state": {"method": "r²SCAN+U", "program": "our DFT code", "energy_above_hull_meV_per_atom": 34, "magnetic_order": "antiferromagnetic", "kind_of_order_is_decided_in_this_method": false}, "notes_on_the_results": {"notes": ["The remaining notes are on the crystal's structure and ground state.", "One compound that might be among its lowest competing phases, Co₃Cm₄O₁₀ (structure by analogy, space group P2_1/c, with 68 atoms in its primitive cell), went uncalculated, so the energy above the hull may be too low.", "The magnetic order is undecided, since the lowest states are too close to rank with confidence.", "The electrons with a U may settle in several states, and this is the lowest that a search found in this cell."]}, "run_times": {"this_property": ["Our DFT code, r²SCAN+U single point with density of states (20 atoms, 100 k-points, 880-point k-mesh for the density of states, spin-polarised): 16 min on 16 vCPUs (Intel Xeon)."]}}